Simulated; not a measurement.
{"material": "amorphous Si₅₄K₃₀Na₁₆ oxide", "nominal_atomic_percent": {"K": 12.99, "Na": 6.93, "O": 56.71, "Si": 23.38}, "how_its_cells_were_made": "The learned potential PET-MAD-S 1.6 cooled 6 melts of about 100 atoms (starting temperature 3300 to 4000 K) at 72 to 89 K/ps, with its pressure corrected to DFT's, to 45% of their starting temperature, and then to 300 K in a few ps. VASP, in r²SCAN+rVV10 without spin, then relaxed each glass's atoms and volume at 0 K. Springs kept the hot anions from pairing. So fast a quench leaves more disorder than a real glass has, and the composition may really crystallise or unmix.", "cell": "Number 1 of 6. One cell's values scatter about the glass's.", "atoms_in_the_cell": {"K": 13, "Na": 7, "O": 56, "Si": 23}, "structure": {"method": "A learned potential's quench, last relaxed in r²SCAN+rVV10 by our DFT code.", "cubic_cell_side_angstrom": 11.832, "positions_angstrom": {"K": [[7.61, 8.63, 8.9], [5.25, 10.3, 6.68], [2.76, 5.58, 11.33], [4.29, 1.38, 3.81], [7.06, 6.71, 0.42], [10.38, 10.9, 10.12], [9.34, 3.13, 6.02], [3.46, 8.82, 2.15], [0.88, 3.99, 2.15], [10.11, 6.58, 10.2], [6.11, 4.18, 5.32], [11.39, 11.4, 4.64], [1.0, 7.34, 7.98]], "Na": [[0.58, 7.72, 4.7], [3.76, 1.71, 0.27], [6.78, 1.46, 8.75], [2.05, 9.91, 6.58], [7.22, 0.71, 0.74], [9.11, 5.33, 2.96], [8.74, 7.16, 5.97]], "O": [[3.0, 0.13, 6.5], [3.49, 11.4, 11.01], [3.62, 4.83, 8.81], [9.03, 9.41, 3.87], [2.69, 8.23, 4.98], [2.76, 5.83, 2.05], [11.47, 1.43, 1.84], [4.52, 0.1, 8.67], [11.47, 9.0, 3.03], [9.38, 7.91, 1.82], [7.13, 11.31, 3.77], [3.02, 9.1, 8.42], [9.29, 0.84, 3.2], [7.19, 2.04, 4.56], [5.87, 5.61, 7.52], [6.13, 0.19, 10.78], [6.78, 5.19, 9.88], [8.88, 0.23, 5.6], [10.3, 3.34, 3.31], [5.39, 4.34, 0.18], [10.31, 11.17, 7.54], [3.54, 6.65, 6.96], [5.16, 6.81, 2.71], [1.91, 0.3, 9.01], [8.98, 9.46, 6.57], [2.28, 1.5, 2.02], [3.16, 8.43, 11.05], [5.28, 7.73, 5.21], [4.84, 4.21, 2.8], [1.14, 8.71, 0.88], [11.73, 9.26, 6.21], [8.65, 8.7, 11.21], [10.3, 6.97, 4.22], [1.16, 10.06, 10.5], [5.55, 1.99, 1.58], [0.9, 11.03, 2.06], [7.51, 3.05, 11.19], [2.76, 3.06, 10.6], [8.43, 6.17, 7.98], [10.59, 8.67, 8.6], [5.26, 2.99, 9.7], [7.54, 3.58, 7.81], [9.18, 2.26, 1.05], [7.41, 6.46, 4.18], [3.72, 5.72, 4.57], [9.3, 4.94, 0.37], [3.32, 2.33, 8.02], [0.82, 7.29, 10.49], [7.34, 4.02, 1.81], [1.09, 0.54, 11.62], [7.49, 11.34, 7.8], [4.67, 7.18, 9.31], [6.51, 8.86, 3.2], [8.08, 10.19, 1.54], [10.6, 9.99, 0.76], [5.18, 9.67, 9.89]], "Si": [[4.93, 11.29, 10.13], [10.02, 8.22, 3.32], [3.65, 3.26, 9.33], [8.76, 11.09, 6.91], [0.11, 9.69, 1.63], [8.45, 3.65, 0.6], [6.19, 7.39, 3.87], [6.22, 3.88, 10.65], [7.31, 5.08, 8.26], [4.47, 6.05, 8.15], [8.04, 0.76, 4.29], [5.78, 3.54, 1.63], [1.93, 11.51, 10.51], [10.56, 9.49, 7.26], [3.94, 8.63, 9.59], [4.01, 5.63, 2.95], [7.7, 9.95, 3.11], [1.05, 0.73, 1.43], [10.07, 2.05, 2.42], [9.14, 9.17, 0.77], [3.75, 7.14, 5.42], [1.5, 8.56, 11.09], [3.14, 0.7, 7.96]]}}, "density": {"method": "The volume that VASP's r²SCAN+rVV10 gave after the learned potential's quench.", "known_error": "It was 4% from the measured density (root mean square) in 45 oxide glasses and dense films.", "caution": "Some of these results are doubtful; see the notes after them.", "g_per_cm3": 2.22, "notes_on_the_results": {"caution": ["In this cell, 7.4% of the volume lies over 2.2 Å from any atom, where another cell of this glass has 1%. Such holes can put the density, the conductivity and the dielectric constants far under a dense film's."]}}, "thermal_conductivity": {"method": "Calculated by the harmonic theory of Allen and Feldman, in r²SCAN+rVV10 without spin, by our plane-wave PAW DFT code. That relaxed the cell's atoms again at its volume, to 0.003 eV/Å, and found its force constants by perturbation theory, at 500 eV and Γ. They were interpolated to 4×4×4 wavevectors, with the long-ranged forces of the Born charges. A mode's diffusivity sums its couplings to the others by the heat flux, and we gave that sum's delta function a Gaussian's standard deviation of 1.2 meV, which is four spacings of the lower half of the modes. The modes have Bose–Einstein statistics, and the structure is frozen at every temperature. Anharmonicity, the long free paths of sound waves, any electrons' heat and a film's interfaces are left out.", "known_error": "It usually reads low, and it failed its check on films. For about 55 bulk oxide glasses at room temperature, it gave a median 0.8 of the measured value, and 0.65 to 1.1 for eight in ten. About a quarter of those were measured as diffusivities, which we multiplied by our own heat capacities. For 19 oxide and nitride films the median was 0.8 too, but that range was 0.5 to 1.6, and it predicted the changes between one laboratory's films no better than assuming none. In–Zn and In–Ga–Zn oxides read 0.45 to 0.75, and no oxide of Hf or Zr could be checked. Other temperatures are nearly unchecked, and the cold values can be much lower still, as Si₃N₄'s was at 100 K.", "at_300_k_w_per_m_k": 0.51, "along_x_y_and_z_at_300_k_w_per_m_k": [0.491, 0.519, 0.52], "by_temperature_w_per_m_k": {"100 K": 0.314, "150 K": 0.394, "200 K": 0.446, "250 K": 0.482, "300 K": 0.51, "400 K": 0.549, "500 K": 0.575, "600 K": 0.592}}, "dielectric_response": {"method": "Perturbation theory in r²SCAN+rVV10 by our DFT code, on a shifted 2×2×2 mesh, with the ions' part from the harmonic modes at Γ. One soft mode can dominate that part in a cell.", "known_error": "These weren't themselves checked against measurements. In 356 oxide cells both constants were a median 2% above those of a method in VASP, whose static constant erred by about 25% against measured oxides. That one was 1.6 to 1.8 times too high for five of nine films with much La or Zr, and only 0.4 to 0.6 of the four highest measured constants, those of Nb₂O₅, SrTa₂O₆, LaLuO₃ and a bismuth borate.", "electronic_dielectric_constant": 2.13, "static_dielectric_constant": 5.72, "mean_born_charges_e": {"K": 1.15, "Na": 1.03, "O": -1.56, "Si": 2.84}}, "run_times": ["r²SCAN+rVV10 relaxation, perturbation theory with a field and Allen–Feldman sums in our DFT code (99 atoms): 797 s on 16 vCPUs (AMD EPYC)."]}